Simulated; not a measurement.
{"formula": "Tl6WO12", "space_group": "R-3", "property": "effective masses", "method": {"name": "r²SCAN without spin–orbit coupling or phonons, as the bare bands' conductivity masses, averaged over each edge's carriers at 300 K", "program": "The DFT code and BoltzTraP2 26.3.1"}, "notes": ["A carrier's mass is the harmonic mean over directions.", "The distance to the next band is the least at one k-point, among the states within 0.1 eV of the edge.", "Spin–orbit coupling on its heavy atoms can change the masses markedly.", "Coordinates of k are in the reciprocal axes of the conventional cell."], "caution": "Some of these results are doubtful; see the notes after them.", "values": {"electron_mass_mₑ": 0.17, "electron_masses_by_direction_mₑ": {"in the ab plane": 0.18, "along c": 0.16}, "electron_density_of_states_mass_mₑ": 0.17, "effective_density_of_conduction_states_at_300_K_per_cm3": 1.7e+18, "conduction_bottom_at": "Γ", "distance_to_the_next_conduction_band_eV": 2.72, "hole_mass_mₑ": 6.3, "hole_masses_by_direction_mₑ": {"in the ab plane": 5.8, "along c": 7.6}, "hole_density_of_states_mass_mₑ": 12, "effective_density_of_valence_states_at_300_K_per_cm3": 1e+21, "valence_top_at": "near k = (0.17, 0, 0.13)", "distance_to_the_next_valence_band_eV": 0.0}, "structure": {"cell": {"a": 9.77, "c": 9.399}, "sites": [["Tl", "18f", 0.0415, 0.2555, 0.6516], ["W", "3a", 0, 0, 0], ["O", "18f", 0.0199, 0.2225, 0.3969], ["O", "18f", 0.0247, 0.1748, 0.8861]], "relaxed_in": "r²SCAN", "starting_structure": "a calculated one from the Materials Project"}, "ground_state": {"method": "r²SCAN", "program": "dft", "energy_above_hull_meV_per_atom": 0, "magnetic_order": "none"}, "notes_on_the_results": {"notes": ["The gap of these bands, 0.55 eV, is well under HSE06's with spin–orbit coupling, 1.35, so a light band's mass is probably too light.", "The remaining notes are on the crystal's structure and ground state.", "At its size, the gap in r²SCAN is typically 20 to 40% too narrow, by our tests, and can be under half the real one."], "on_the_method": {"known_error": "We have no test on bands as narrow as its holes', whose masses depend strongly on the functional, and whose real carriers often hop as small polarons."}}, "run_times": {"this_property": ["r²SCAN single point with band energies, 6 runs (19 atoms, 100 k-points): from 9 s (bands at 46 k-points) to 43 s (bands at 282 k-points) on 16 vCPUs (Intel Xeon), summing to 2.8 min.", "r²SCAN single point with band energies (19 atoms, 100 k-points, bands at 1 k-point): 12 s on 4 vCPUs (Intel Xeon).", "BoltzTraP2, band interpolation and Boltzmann transport (19 atoms, 8 bands, 648 irreducible k-points): 29 s on 4 vCPUs (AMD EPYC).", "Together these used 48 vCPU-minutes."]}}